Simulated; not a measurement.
{"formula": "Na10O3Cl4", "space_group": "I4/mmm", "property": "orbital make-up of the electronic states", "method": {"name": "r²SCAN, with Löwdin's projections of the states", "program": "our DFT code", "known_error": "In our tests on 61 crystals, our DFT code and VASP agreed within 0.05 eV on a centre and 1 point on a share nine times in ten, but another choice of orbitals often changes a share by 10 to 60% of itself, and typically moves a centre by 0.1 eV, or by 0.3 for an early metal's d and 0.7 for a metal's p."}, "notes": ["Our DFT code projects the states on free atoms' orbitals, made orthogonal by Löwdin's method, and our own script averages over energy, so counts and shares are approximate.", "A shell's centre is the mean energy of the middle 80% of its filled states, over all its element's atoms, and its marks are the means around their 10% and 90% points. Its count includes its share of the bonds, so a formally empty shell has one too.", "What a shell has below the lowest energy that is counted, as in the 2s bands of N, O and F, is left out, so its count can be short.", "Energies are from the valence-band top, and states are counted down to −12 eV. A shell may have gaps between its marks, so its centre is a mean and needn't be a level. Weight in a distant band can pull a mark far out, and the centre too.", "The shares of the highest filled and the lowest empty state are means over any states that are degenerate with them. Those within 0.3 eV can differ, since a flatter band nearby can outweigh that state.", "The remaining notes are on the crystal's structure and ground state.", "The gap in r²SCAN is typically 20 to 30% too narrow, by our tests."], "caution": "Some of these results are doubtful; see the notes after them.", "values": {"filled_shells": {"O 2p": {"electrons_per_atom": 5.4, "centre_eV": -0.28, "lower_mark_eV": -0.5, "upper_mark_eV": -0.1}, "Cl 3p": {"electrons_per_atom": 5.7, "centre_eV": -3.43, "lower_mark_eV": -3.9, "upper_mark_eV": -3.1}}, "shares_within_0.3_eV_of_the_valence_band_top_percent": {"O 2p": 93, "Cl 3p": 2, "the rest": 6}, "shares_within_0.3_eV_of_the_conduction_band_bottom_percent": {"O 2p": 2, "Cl 3p": 2, "the rest": 96}, "shares_of_the_highest_filled_state_percent": {"O 2p": 94, "Cl 3p": 2, "the rest": 4}, "shares_of_the_lowest_empty_state_percent": {"the rest": 100}}, "structure": {"cell": {"a": 4.445, "c": 31.977}, "sites": [["Na", "4c", 0, 0.5, 0], ["Na", "4e", 0, 0, 0.07], ["Na", "4e", 0, 0, 0.2098], ["Na", "8g", 0, 0.5, 0.1396], ["O", "2a", 0, 0, 0], ["O", "4e", 0, 0, 0.1401], ["Cl", "4e", 0, 0, 0.2948], ["Cl", "4e", 0, 0, 0.4303]], "relaxed_in": "r²SCAN", "starting_structure": "a calculated one from the Alexandria database"}, "ground_state": {"method": "r²SCAN", "program": "our DFT code", "energy_above_hull_meV_per_atom": 11, "magnetic_order": "none"}, "notes_on_the_results": {"notes": ["The rest of the states lies in shells that aren't named, such as most elements' outer s, or in no orbital, as between the atoms. At the conduction-band bottom it is so large that the named shells are a poor description. Most metals' empty p shells aren't projected on, so their neighbours' counts and shares take in part of that weight."]}, "run_times": {"this_property": ["Our DFT code, r²SCAN single point with density of states (17 atoms, 6×6×6 k-mesh, 13×13×13 k-mesh for the density of states): 27 s on 16 vCPUs (AMD EPYC)."]}}